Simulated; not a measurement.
{"formula": "AgRuO4", "space_group": "P-1", "property": "magnetic ground state among collinear orders", "method": {"name": "r²SCAN", "program": "dft", "known_error": "On insulators without a U in our tests, it told rightly whether a magnet has a net moment or is an antiferromagnet in 124 of 135, missed measured ordered moments by 0.4 μB on average, and gave an order to 9 of 22 that really have none. Its competing phases and elements may have used any of our builds. Put on one zero, their energies agreed within 0.13 meV per atom in nine of ten, but about one magnetic run in fifty ended in another state."}, "notes": ["The moments are spins alone, and a site's is that within a sphere whose radius is about 0.4 of its atom's shortest bond. That holds only a third to three quarters of a 4d or 5d ion's spin.", "A label such as O2 counts that element's sites, in the structure's order."], "caution": "Some of these results are doubtful; see the notes after them.", "structure": {"cell": {"a": 4.906, "b": 5.379, "c": 6.427, "alpha": 68.25, "beta": 74.35, "gamma": 88.49}, "sites": [["Ag", "2i", 0.146, 0.3538, 0.296], ["Ru", "2i", 0.2961, 0.0986, 0.832], ["O", "2i", -0.0021, 0.1627, 0.0928], ["O", "2i", 0.1991, 0.3788, 0.6229], ["O", "2i", 0.4252, 0.7666, 0.0898], ["O", "2i", 0.4381, -0.0006, 0.4131]], "relaxed_in": "r²SCAN", "starting_structure": "a calculated one from the Alexandria database"}, "values": {"magnetic_order": "antiferromagnetic", "kind_of_order_is_decided_in_this_method": true, "net_moment_μB_per_formula_unit": 0.0, "site_moments_μB": {"Ru": [0.57, -0.57], "O2": [0.15, -0.15], "O3": [0.19, -0.19]}, "list_of_orders": [{"order": "the ground state's order (spins opposed in all of the Ru–Ru pairs at 3.02 Å, all at 3.17 Å, all at 4.70 Å, all at 4.87 Å and none at 4.91 Å)", "energy_meV_per_magnetic_atom": -41}, {"order": "spins opposed in none of the Ru–Ru pairs at 3.02 Å, all at 3.17 Å, all at 4.70 Å, none at 4.87 Å and all at 4.91 Å", "energy_meV_per_magnetic_atom": -35}, {"order": "spins opposed in all of the Ru–Ru pairs at 3.02 Å, none at 3.17 Å, all at 4.70 Å, all at 4.87 Å and all at 4.91 Å (0.5 μB on Ru)", "energy_meV_per_magnetic_atom": -12.8}, {"order": "spins opposed in all of the Ru–Ru pairs at 3.02 Å, all at 3.17 Å, none at 4.70 Å, all at 4.87 Å and none at 4.91 Å", "energy_meV_per_magnetic_atom": -9.4}, {"order": "parallel spins (0.4 μB on Ru)", "energy_meV_per_magnetic_atom": 0}]}, "ground_state": {"method": "r²SCAN", "program": "dft", "energy_above_hull_meV_per_atom": 49}, "notes_on_the_results": {"notes": ["By their coarse meshes of k-points, the list's energies can be several meV off.", "Another structure of this formula, one from the Materials Project in space group I4_1/a, lies 32 meV per atom below the crystal.", "Spins are opposed in all of the Ru–Ru pairs at 3.05 Å and in all at 3.21 Å. The spins form alternating (001) layers, 1.9 to 3.8 Å apart.", "This is the lowest state found from 13 collinear starts. The list's distances and energies, per Ru, are from rougher runs with fewer k-points, on the structure relaxed from parallel spins. With the two compared states relaxed and with the full k-points, this state lies 58 meV per Ru below parallel spins. The list leaves out further states, from −6.7 up. In the list, the states at −35, −12.8, −9.4 and 0 are metals.", "Without a U, the gap in r²SCAN of a compound with moments on an open d shell can be several times too narrow.", "The ground state leaves out spin–orbit coupling, which is strong on Ru, and can change or remove the moments, and with them the order and any gap."]}}